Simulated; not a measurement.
{"formula": "CaCo3(CO3)4", "space_group": "P1", "property": "relaxed structure and formation energy", "method": {"name": "r²SCAN+U (U = 2.3 eV on Co)", "program": "dft", "known_error": "On oxides and halides with a U in our tests, it missed measured formation enthalpies by 0.03 eV per atom and volumes by 1% on average. Its competing phases and elements may have used one too. Put on one zero, their energies agreed within 0.13 meV per atom in nine of ten, but about one magnetic run in fifty ended in another state."}, "notes": ["A learned potential took the relaxation's first steps, and DFT finished it. No distortion of lower symmetry was looked for, except any that an order of spins or orbitals brings, so the crystal may be unstable against one.", "The hull is built from a list of measured and predicted phases of these elements, in the same method. Most of those were relaxed by a learned potential and then loosely by DFT, which in a few left the potential's cell as it was.", "The energies of the metals with a U, and of O₂, F₂ and Cl₂, each have a shift that is fitted to measured formation enthalpies.", "A label such as Co1 counts that element's sites, in the structure's order.", "Our list of phases has no other structure of this formula, so none was compared.", "Its gap is called direct or indirect in the zone of the magnetic cell, which is twice as large as the crystal's primitive cell and folds its bands.", "In our tests on oxides, the gap in r²SCAN with a U missed measured ones by 0.5 eV on average, and was about as often too wide as too narrow.", "r²SCAN+U can choose the wrong magnetic order, or give one to a crystal that really has none.", "With a U, an order of the d orbitals can distort a crystal far more than it really does."], "caution": "Some of these results are doubtful; see the notes after them.", "structure": {"cell": {"a": 6.097, "b": 6.099, "c": 6.099, "alpha": 102.13, "beta": 102.98, "gamma": 103.73}, "sites": [["Ca", "1a", 0, 0, 0], ["Co", "1a", 0.4586, 0.0072, 0.5389], ["Co", "1a", 0.5341, 0.4643, 0.9921], ["Co", "1a", 0.993, 0.5451, 0.4528], ["C", "1a", 0.0398, 0.5043, 0.9533], ["C", "1a", 0.4959, 0.5068, 0.4949], ["C", "1a", 0.4958, 0.9615, 0.0381], ["C", "1a", 0.9527, 0.0473, 0.4951], ["O", "1a", 0.0276, 0.6263, 0.8061], ["O", "1a", 0.0863, 0.912, 0.4891], ["O", "1a", 0.1827, 0.3816, 0.9748], ["O", "1a", 0.3616, 0.64, 0.4964], ["O", "1a", 0.3785, 0.9779, 0.1873], ["O", "1a", 0.4901, 0.0962, 0.9011], ["O", "1a", 0.4976, 0.3708, 0.6302], ["O", "1a", 0.6169, 0.8173, 0.0183], ["O", "1a", 0.6291, 0.5092, 0.3589], ["O", "1a", 0.8118, 0.0292, 0.622], ["O", "1a", 0.9027, 0.5081, 0.0864], ["O", "1a", 0.9663, 0.1936, 0.3721]], "relaxed_in": "r²SCAN+U (U = 2.3 eV on Co)", "before_relaxation": {"source": "a calculated one from the Alexandria database", "space_group": "R32", "cell": {"a": 9.63, "c": 7.945}, "sites": [["Ca", "3a", 0, 0, 0], ["Co", "9d", 0.5392, 0, 0], ["C", "3b", 0, 0, 0.5], ["C", "9e", 0.4576, 0, 0.5], ["O", "9e", 0.5928, 0, 0.5], ["O", "9e", 0.8653, 0, 0.5], ["O", "18f", 0.0077, 0.2053, 0.1807]]}}, "values": {"formation_energy_eV_per_atom": -1.75, "energy_above_hull_meV_per_atom": 23, "band_gap_eV": 3.63, "gap_is_direct": false, "least_direct_gap_eV": 3.65, "density_g_per_cm3": 3.68, "volume_Å3_per_atom": 10.31, "magnetic_order": "antiferromagnetic", "kind_of_order_is_decided_in_this_method": false, "net_moment_μB_per_formula_unit": 0.0, "dimensions_of_bonding": 3, "is_polar": true, "nearest_neighbours_Å": {"C–O": 1.28, "Co–O": 2.05, "Ca–O": 2.38}, "neighbours": {"Ca": "6 O (3 at 2.38 and 3 at 2.40 Å) [CaO₆ trigonal prism; 3 more O at 3.09 to 3.12 Å]", "Co1, Co2 and Co3": "6 O at 2.05 to 2.14 Å [CoO₆ octahedron, angles 75 to 102°]", "C1, C2, C3 and C4": "3 O at 1.28 to 1.29 Å", "O1, O3, O5, O8, O10 and O12": "1 C at 1.28 Å, 1 Co at 2.05 to 2.06 Å (C–O–Co 129 to 133°) and 1 Ca at 2.38 to 2.40 Å", "O2, O4, O6, O7, O9 and O11": "1 C at 1.28 to 1.29 Å and 2 Co at 2.11 to 2.14 Å"}, "shortest_distances_of_other_pairs_Å": {"Co–Co": 3.34, "Ca–Co": 3.77}, "lowest_mixture_of_other_formulas": [{"formula": "CoCO3", "space_group": "R-3c", "share_of_atoms": 0.75, "formation_energy_eV_per_atom": -1.523, "structure_is_from": "the Materials Project"}, {"formula": "CaCO3", "space_group": "R-3c", "share_of_atoms": 0.25, "formation_energy_eV_per_atom": -2.522, "structure_is_from": "the Materials Project"}], "energy_above_that_mixture_meV_per_atom": 23}, "notes_on_the_results": {"notes": ["The crystal's relaxation began in space group R32 with 20 atoms in the primitive cell, and didn't keep that symmetry.", "Through its 6 O, Ca shares corners with 6 Co and 6 C. Through its 6 O, each Co shares edges with 2 Co, and corners with 2 Ca and 6 C. Through their 3 O, C1, C3 and C4 each share corners with 2 Ca and 4 Co. Through its 3 O, C2 shares corners with 6 Co.", "The formation energy is relative to fcc Ca, Co's fitted energy, graphite and O₂'s fitted energy.", "The magnetic order is undecided, since the lowest states are too close to rank with confidence.", "The gap depends on the order: in r²SCAN+U and on the same k-points, another state, with a net moment of 3.0 μB per formula unit, has a gap that is 0.16 eV narrower.", "Occupations of the d shells' natural orbitals, out of 1 for each spin, with U = 2.3 eV on Co: Co3, majority 1.00 × 3, 0.99 × 2 and minority 0.99 × 2, 0.10 × 2, 0.03; Co2, majority 1.00 × 3, 0.99 × 2 and minority 0.99 × 2, 0.10 × 2, 0.03; Co1, majority 1.00 × 3, 0.99 × 2 and minority 0.99 × 2, 0.10 × 2, 0.03.", "The electrons with a U may settle in several states, and this is the lowest that a search found in this cell. The orbitals with a U have less symmetry than the starting structure, and the atoms were free to follow."]}, "run_times": {"relaxation_and_ground_state": ["The learned potential PET-OMat, first guess at the structure, which DFT may not use (20 atoms): 8 s on 4 vCPUs (AMD EPYC).", "r²SCAN+U single point, 3 runs (20 atoms): from 23 s (48 k-points, light settings) to 55 s (54 k-points, spin-polarised) on 4 vCPUs (AMD EPYC), summing to 1.7 min.", "r²SCAN+U single point, 40 runs (spin-polarised): from 14 s (20 atoms, 48 k-points, light settings) to 29 s (40 atoms, 24 k-points, light settings) on 16 vCPUs (AMD EPYC), summing to 14 min.", "r²SCAN+U search for the lowest filling of the orbitals, 2 runs (20 atoms, spin-polarised, light settings): 5.9 min (18 k-points) and 8.1 min (3×3×3 k-mesh) on 4 vCPUs (AMD EPYC).", "r²SCAN+U search for the lowest filling of the orbitals (40 atoms, 9 k-points, spin-polarised, light settings): 37 s on 16 vCPUs (AMD EPYC).", "r²SCAN+U relaxation, 7 runs (spin-polarised): from 38 s (20 atoms, 54 k-points, 7 steps) to 3.9 min (40 atoms, 108 k-points, 4 steps) on 16 vCPUs (AMD EPYC), summing to 10 min.", "r²SCAN+U single point with band energies, 2 runs (40 atoms, 108 k-points, spin-polarised): 3.7 min (bands at 107 k-points) and 3.8 min (bands at 83 k-points) on 16 vCPUs (AMD EPYC).", "Together these used 9.7 vCPU-hours."]}}